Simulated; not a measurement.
{"formula": "Tl3UPu3Te8", "space_group": "R-3m", "property": "band gap", "method": {"name": "HSE06, without phonons or spin–orbit coupling", "program": "dft", "known_error": "We have no test on such magnets, and in our tests on four magnetic dioxides of actinides HSE06 missed the measured gap by 0.3 eV on average."}, "notes": ["Whether the gap is direct is judged in the zone of the magnetic cell, which is twice as large as the crystal's primitive cell and folds its bands.", "Spin–orbit coupling, which is left out, may narrow this gap.", "In our tests on 202 insulators with thallium, it took 0.15 eV off the gap in the median, and up to 1.0.", "HSE06 with spin–orbit coupling isn't set up here for magnets.", "The remaining notes are on the crystal's structure and ground state.", "A partly filled 5f shell has several states in r²SCAN, and a calculation can end in one that is up to 0.1 eV per atom above the lowest, with another gap and another ranking of the magnetic orders. In our tests, r²SCAN's volumes for metals with moments on uranium, plutonium or americium ran from 6% too small to 15% too large.", "The ground state's moments on uranium and plutonium are the spins alone, without the orbital moments that spin–orbit coupling brings. The real moments on uranium and plutonium, and their order, may be quite different, and in many such metals they vanish.", "r²SCAN+rVV10 can give a metal moments that are too large, or that the real one lacks, and can choose the wrong order."], "caution": "Some of these results are doubtful; see the notes after them.", "structure": {"cell": {"a": 8.96, "c": 24.149}, "sites": [["Tl", "9d", 0.5, 0, 0.5], ["U", "3a", 0, 0, 0], ["Pu", "9e", 0.5, 0, 0], ["Te", "6c", 0, 0, 0.2604], ["Te", "18h", 0.1641, 0.8359, 0.0723]], "relaxed_in": "r²SCAN+rVV10", "starting_structure": "a calculated one from the Alexandria database"}, "values": {"band_gap_eV": 1.17, "gap_type": "indirect", "least_direct_gap_eV": 1.24, "band_gap_with_spin_orbit_eV": null}, "ground_state": {"method": "r²SCAN+rVV10", "program": "dft", "energy_above_hull_meV_per_atom": 30, "band_gap_eV": 0.0, "band_gap_with_spin_orbit_eV": 0.0, "magnetic_order": "antiferromagnetic", "kind_of_order_is_decided_in_this_method": false}, "notes_on_the_results": {"notes": ["HSE06's state is the lower of two that were found with the d or f orbitals filled differently, by 26 meV per atom.", "The structure was relaxed as a metal's, since r²SCAN+rVV10 leaves it no gap.", "The remaining notes are on the crystal's structure and ground state.", "The magnetic order is undecided, since the lowest states are too close to rank with confidence.", "DFT can miss strong correlation in the 5f bands of uranium and plutonium, so the real states at the Fermi level may be quite different."]}, "run_times": {"this_property": ["HSE06 single point with band energies, 2 runs (30 atoms, 4 k-points, bands at 4 k-points, spin-polarised): 46 min to 2.2 h each on 32 vCPUs (Intel Xeon).", "PBEsol+U single point, 2 runs (30 atoms, 4 k-points, spin-polarised): 2.1 to 5.5 min each on 4 vCPUs (Intel Xeon).", "PBEsol+U search for the lowest filling of the orbitals (30 atoms, 4 k-points, spin-polarised, light settings): 11 min on 16 vCPUs (Intel Xeon).", "HSE06 single point with band energies, with its SCF unconverged (30 atoms, 4 k-points, bands at 4 k-points, spin-polarised): 11 min on 32 vCPUs (Intel Xeon).", "Together these used 103 vCPU-hours."]}}